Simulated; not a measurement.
{"formula": "Nb2O2F3", "space_group": "C2/c", "property": "surface energy and band edges", "of": {"face": "(0 0 1)", "termination": "F, with O at 0.59 Å beneath it as cut"}, "method": {"name": "r²SCAN on a slab, with HSE06 for the band edges that are marked so", "program": "dft", "known_error": "Magnets with a gap are untested, and on ten faces of other crystals ionisation energies were on average 0.8 eV too low in r²SCAN and 0.4 eV off in HSE06, and up to 1.7 and 1.1 too low."}, "notes": ["The slab was started in the crystal's magnetic order, and no other was tried at the face.", "The band edges given are the crystal's own.", "The surface stress is rough: in our test on one face of a metal, it went from 0.8 to 1.9 N/m with the mesh and the thickness.", "The cut breaks 5.9 Nb–F (2.12 Å), 5.9 Nb–O (2.05 Å) and 3.0 Nb–Nb (2.56 Å) bonds per nm², for the two new faces together.", "The slab's atoms weren't shaken in DFT, so any distortion that orders the orbitals at the face may have been missed. In our tests with a U on six faces whose ions have a choice of orbitals, shaking lowered two surface energies, by 12 and 23%.", "The slab is bare and stoichiometric. A learned potential (PET-OMat) chose its cut and starting positions, from which r²SCAN relaxed it, with its middle held. A reconstruction may have been missed.", "The remaining notes are on the crystal's structure and ground state.", "r²SCAN can choose the wrong magnetic order, or give one to a crystal that really has none."], "caution": "Some of these results are doubtful; see the notes after them.", "values": {"surface_energy_J_per_m2": 1.19, "ionisation_energy_eV": 4.22, "electron_affinity_eV": 3.91, "ionisation_energy_hse06_eV": 4.44, "electron_affinity_hse06_eV": 3.41, "work_function_eV": 3.85, "gap_at_face_eV": 0.0, "tensile_surface_stress_averaged_over_directions_N_per_m": -1.3, "outer_atoms_move_out_from_slab_middle_A": {"F": 0.83}}, "structure": {"cell": {"a": 12.983, "b": 5.188, "c": 5.721, "beta": 110.3}, "sites": [["Nb", "8f", 0.1599, 0.2453, 0.3134], ["O", "8f", 0.2008, 0.0409, 0.6402], ["F", "4e", 0, 0.1087, 0.25], ["F", "8f", 0.103, 0.4501, 0.9707]], "relaxed_in": "r²SCAN", "starting_structure": "a measured one from the Crystallography Open Database", "slab": {"atoms": 84, "thickness_A": 16.1, "surface_cell": {"a": 5.19, "b": 12.98, "gamma": 90.0}}}, "ground_state": {"method": "r²SCAN", "program": "dft", "energy_above_hull_meV_per_atom": 0, "magnetic_order": "antiferromagnetic", "kind_of_order_is_decided_in_this_method": false}, "notes_on_the_results": {"notes": ["Relaxing moves F atoms by up to 1.9 Å, so the values are of a face that has rearranged, and may no longer end as it was cut.", "The surface energy isn't converged with thickness, or else the two slabs' spins or orbitals are in different states: a thinner slab gives 1.02 J/m².", "The slab has next to no gap. That may be because its faces have states of their own, but also because its d or f electrons have filled other orbitals than in the crystal, so all its values are doubtful.", "HSE06 was run on a mesh that is coarse for a slab with no gap, so its band edges are less sure.", "The remaining notes are on the crystal's structure and ground state.", "The magnetic order is undecided, since the lowest states are too close to rank with confidence.", "The gap depends on the order: in r²SCAN and on the same k-points, another state, with a net moment of 1.0 μB per formula unit, has a gap that is 0.07 eV narrower.", "In r²SCAN, a gap as narrow as this crystal's is often half the real one, or less."]}, "run_times": {"this_property": ["The learned potential PET-OMat, first guess at the structure, which DFT may not use (28 atoms): 8 s on 4 vCPUs (Intel Xeon).", "The learned potential PET-OMat, screening and relaxations of candidate slabs, 4 runs: from 69 s (at most 96 atoms, 1 face) to 10 min (at most 200 atoms, 7 faces) on 16 vCPUs, summing to 18 min.", "r²SCAN relaxation in a fixed cell, 8 runs (spin-polarised, cell with vacuum): from 90 s (56 atoms, 10 k-points, 8 steps) to 5.9 min (84 atoms, 21 k-points, 6 steps) on 16 vCPUs (AMD EPYC), summing to 26 min.", "r²SCAN relaxation in a fixed cell (140 atoms, 21 k-points, spin-polarised, cell with vacuum, 6 steps): 7.8 min on 32 vCPUs (AMD EPYC).", "r²SCAN single point, 13 runs: from 13 s (28 atoms, 126 k-points) to 7.1 min (84 atoms, 55 k-points, spin-polarised, cell with vacuum) on 16 vCPUs (AMD EPYC), summing to 23 min.", "r²SCAN single point (140 atoms, 50 k-points, spin-polarised, cell with vacuum): 15 min on 32 vCPUs (Intel Xeon).", "r²SCAN single point with band energies, 4 runs (spin-polarised): from 10 s (28 atoms, 24 k-points, bands at 1 k-point) to 5.7 min (84 atoms, 55 k-points, bands at 22 k-points, cell with vacuum) on 16 vCPUs (AMD EPYC), summing to 12 min.", "HSE06 single point with band energies (28 atoms, 24 k-points, bands at 4 k-points, spin-polarised): 75 s on 16 vCPUs (AMD EPYC).", "HSE06 single point, 2 runs (56 atoms, cell with vacuum): 48 min (6 k-points, spin-polarised) and 2.8 h (8 k-points) on 16 vCPUs (AMD EPYC).", "HSE06 single point, unfinished (84 atoms, 8 k-points, spin-polarised, cell with vacuum): 5.3 h on 32 vCPUs (AMD EPYC).", "Together these used 260 vCPU-hours.", "These runs were for 3 cuts of its faces together."]}}